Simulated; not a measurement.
{"formula": "Y3In3TiS8", "space_group": "R-3m", "property": "Seebeck coefficient against doping and temperature", "of": {"carriers": "electrons"}, "method": {"name": "Boltzmann equation at a constant relaxation time, on HSE06's bands with spin–orbit coupling, as our own script fitted them to its levels and r²SCAN's", "program": "The DFT code and BoltzTraP2 26.3.1", "known_error": "In our tests on five undoped semimetals at 300 K, it had the wrong sign in two, and missed the measured coefficients by 8 to 79 μV/K, while it gave another, Fe₂VAl, a false gap of about 1 eV. In later tests with the DFT code on ScAs and WSi₂, whose bands overlap by over 1 eV, it had the right signs, and missed their small coefficients by up to 7 μV/K. In our tests on 16 doped crystals with gaps under 1 eV in r²SCAN, it missed 66 measured coefficients by 20 μV/K in the median, and nine in ten by under 70."}, "notes": ["BoltzTraP2 interpolated the bands from 103 k-points that symmetry leaves distinct, and misses further points near the edges by about 2 meV.", "The undoped values hang on the gap, and the coefficient above all on the assumption that electrons and holes have the same relaxation time. At 300 K they hold only for a perfect crystal, since a real one's defects can outnumber so few carriers.", "Each mass is that of one parabolic band with as many electrons and the same conductivity or Seebeck coefficient. Those are of the electrons alone, and count the undoped crystal's own among them.", "The values without an axis are for grains of all orientations side by side.", "While one sign of carrier conducts, the coefficient depends on how the relaxation time changes with energy, and not on its length. The second set of values has scattering in proportion to the density of states, which in doped crystals missed measurements by more, nearly always falling short, and sometimes had the wrong sign.", "Doping only moves the Fermi level in the static crystal's bands, which is crude at 10²¹ per cm³. Phonon drag and polarons are left out, and whether the crystal can be so doped or so heated isn't calculated."], "caution": "Some of these results are doubtful; see the notes after them.", "values": {"net_doping_per_cm3": [1e+18, 1e+19, 1e+20, 1e+21], "seebeck_coefficient_microvolt_per_K": {"300 K": [-414, -229, -93, -45], "600 K": [25, -305, -173, -80], "900 K": [122, -37, -226, -108]}, "seebeck_coefficient_with_scattering_by_density_of_states_microvolt_per_K": {"300 K": [-326, -150, -31, 8], "600 K": [210, -162, -82, 2], "900 K": [211, 165, -93, -11]}, "seebeck_coefficient_by_axis_microvolt_per_K": {"a": {"300 K": [-424, -236, -96, -32], "600 K": [-188, -330, -172, -62], "900 K": [-37, -192, -225, -89]}, "c": {"300 K": [-364, -188, -71, -123], "600 K": [327, -149, -180, -162], "900 K": [277, 231, -233, -180]}}, "conductivity_over_relaxation_time_1e18_per_ohm_m_s": {"300 K": [0.051, 0.48, 3.8, 20], "600 K": [0.16, 0.39, 3.2, 20], "900 K": [0.82, 0.74, 2.7, 18]}, "conductivity_over_relaxation_time_by_axis_1e18_per_ohm_m_s": {"a": {"300 K": [0.063, 0.62, 5.1, 26], "600 K": [0.14, 0.51, 4.3, 24], "900 K": [0.61, 0.7, 3.5, 21]}, "c": {"300 K": [0.025, 0.21, 1.1, 8.7], "600 K": [0.2, 0.16, 0.98, 10], "900 K": [1.2, 0.81, 1.1, 11]}}, "undoped_seebeck_coefficient_microvolt_per_K": {"300 K": 217, "600 K": 154, "900 K": 137}, "undoped_seebeck_coefficient_with_scattering_by_density_of_states_microvolt_per_K": {"300 K": 379, "600 K": 261, "900 K": 212}, "undoped_seebeck_coefficient_by_axis_microvolt_per_K": {"a": {"300 K": -101, "600 K": -53, "900 K": -15}, "c": {"300 K": 527, "600 K": 354, "900 K": 278}}, "undoped_conductivity_over_relaxation_time_1e18_per_ohm_m_s": {"300 K": 0.0034, "600 K": 0.17, "900 K": 0.84}, "undoped_conductivity_over_relaxation_time_by_axis_1e18_per_ohm_m_s": {"a": {"300 K": 0.0026, "600 K": 0.13, "900 K": 0.61}, "c": {"300 K": 0.0052, "600 K": 0.27, "900 K": 1.3}}, "undoped_carriers_of_each_sign_per_cm3": {"300 K": 2.2e+16, "600 K": 1.3e+18, "900 K": 7.1e+18}, "fermi_level_above_the_conduction_band_bottom_eV": {"300 K": [-0.06, 0.01, 0.11, 0.33], "600 K": [-0.15, -0.06, 0.08, 0.31], "900 K": [-0.19, -0.15, 0.02, 0.28]}, "conductivity_mass_in_electron_masses": {"300 K": [0.56, 0.58, 0.75, 1.4], "600 K": [0.74, 0.76, 0.87, 1.4], "900 K": [0.97, 0.98, 1.1, 1.6]}, "seebeck_mass_in_electron_masses": {"300 K": [0.55, 0.57, 0.71, 1.5], "600 K": [0.71, 0.72, 0.82, 1.4], "900 K": [0.89, 0.89, 0.96, 1.3]}, "highest_power_factor_over_relaxation_time_1e10_W_per_m_K2_s": {"300 K": 4.2, "600 K": 12, "900 K": 21}, "doping_at_that_power_factor_per_cm3": {"300 K": 1e+21, "600 K": 1e+21, "900 K": 7e+20}, "seebeck_coefficient_at_that_power_factor_microvolt_per_K": {"300 K": -45, "600 K": -80, "900 K": -123}, "with_a_coefficient_of_at_least_100_microvolt_per_K": {"highest_power_factor_over_relaxation_time_1e10_W_per_m_K2_s": {"300 K": 3.3, "600 K": 11}, "doping_at_that_power_factor_per_cm3": {"300 K": 8e+19, "600 K": 5e+20}, "seebeck_coefficient_at_that_power_factor_microvolt_per_K": {"300 K": -104, "600 K": -100}}, "gap_of_these_bands_eV": 0.3}, "structure": {"cell": {"a": 7.699, "c": 22.014}, "sites": [["Y", "9d", 0.5, 0, 0.5], ["In", "9e", 0.5, 0, 0], ["Ti", "3b", 0, 0, 0.5], ["S", "6c", 0, 0, 0.2359], ["S", "18h", 0.1523, 0.8477, 0.5656]], "relaxed_in": "r²SCAN+rVV10", "starting_structure": "a calculated one from the Alexandria database"}, "ground_state": {"method": "r²SCAN+rVV10", "program": "dft", "energy_above_hull_meV_per_atom": 99, "magnetic_order": "none"}, "notes_on_the_results": {"notes": ["The bands are r²SCAN's, corrected by a fit to HSE06's own levels at 46 k-points. Near the edges the fit misses a point that is left out of it by about 6 meV, on average.", "The bands have a gap of 0.30 eV, against a gap of 0.02 eV in r²SCAN with spin–orbit coupling.", "Within 0.3 eV of their bottom, the conduction bands have minima at the zone-boundary point k = (0, 0, 1.5) (one valley). Here k is in the reciprocal axes of the conventional cell. Valleys with a barrier of under 15 meV between them count as one.", "If the real crystal has a gap, even HSE06 may leave it too narrow or closed, since the structure was relaxed without one, which can move the bonds that set it.", "The undoped crystal's own electrons and holes change the coefficient by 10 μV/K or more up to 10¹⁹ per cm³ at 600 K and up to 10²⁰ at 900 K, and the second set's often at heavier doping and lower temperature too. Those values, of which some even have their sign reversed, hang on the gap, and on giving electrons and holes the same relaxation time.", "The highest power factor is sought among the dopings of 10¹⁷ to 10²¹ per cm³ that give the coefficient the carriers' own sign, and leave the Fermi level within 0.5 eV of the gap. At 300 and 600 K it is still rising at one of those limits. At 300 and 600 K its coefficient is under 100 μV/K in size, so the carriers' own conduction of heat would leave a poor thermoelectric.", "The remaining notes are on the crystal's structure and ground state.", "The ground state's bands, in r²SCAN+rVV10, touch or overlap only slightly, and that functional can close a real gap."]}, "run_times": {"this_property": ["r²SCAN single point, 2 runs (15 atoms): 6 s (25 k-points) and 11 s (100 k-points) on 4 vCPUs (AMD EPYC).", "r²SCAN single point (15 atoms, 245 k-points): 7 s on 16 vCPUs (AMD EPYC).", "r²SCAN single point with band energies, 2 runs (15 atoms, 4×4×4 k-mesh): 7 s (bands at 62 k-points) and 17 s (bands at 250 k-points) on 16 vCPUs (AMD EPYC).", "r²SCAN single point with band energies, 2 runs (15 atoms, 4×4×4 k-mesh): 14 s (bands at 12 k-points) and 18 s (bands at 22 k-points) on 4 vCPUs (AMD EPYC).", "r²SCAN+SOC single point with band energies, 6 runs (15 atoms, 4×4×4 k-mesh): from 18 s (bands at 3 k-points) to 73 s (bands at 41 k-points) on 16 vCPUs (Intel Xeon), summing to 3.6 min.", "Gaussian-process model of a hybrid's correction to the bands, 4 runs: 1 s each on 4 vCPUs (Intel Xeon), summing to 4 s.", "HSE06+SOC single point with band energies, 4 runs (15 atoms, 16 k-points, light settings): from 1.9 min (bands at 12 k-points) to 2.8 min (bands at 9 k-points) on 32 vCPUs (Intel Xeon), summing to 9.3 min.", "BoltzTraP2, band interpolation and Boltzmann transport (15 atoms, 6 bands, 103 irreducible k-points): 4 s on 4 vCPUs (Intel Xeon).", "BoltzTraP2, band interpolation and search for valleys (15 atoms, 6 bands, 103 irreducible k-points): 4 s on 4 vCPUs (Intel Xeon).", "Together these used 6.1 vCPU-hours."]}}